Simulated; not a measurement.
{"series": "Exchange of hydroxide, oxide or water for C₆H₆O₂, to give Ti(IV) with n × catecholate, at a net charge of −2", "what_changes": "the number of ligands, n", "about": "These values are gathered from the members' own records, and the series may have further members that aren't given here. A pair of members is compared in the methods that have both. The methods disagree on it if two put it in opposite orders, each by more than any stated margin, and it's otherwise too close to tell if one is within that margin. Signs are counted likewise. A percentage is null where the mean size is within the margin. Agreement between methods doesn't show that they're right.", "quantities": [{"quantity": "log₁₀ K of exchange, with 12 outer waters", "methods_and_checks": ["Single points in def2-TZVPD and SMD water, with any CCSD(T) in a local approximation (DLPNO) and near its basis limit, on B3LYP-D4's structures and vibrations of the lowest forms that a learned potential proposed, at 25 °C. Any CCSD(T) has ωB97M-V's outer waters. All methods share their arrangements, which scatter by about 6 kJ/mol a solute, so small differences between members may be chance. We found too few measured constants of this sort to check it. As a rough guide, this is the check of our binding constants. Against 553 binding constants that were measured, or follow from measured constants, ωB97M-V's values with 12 outer waters were 2.5 powers of ten off on average (50% of their mean size), with a mean error of +1.8.", {"for": ["n = 1"], "about": "The local approximation can err more for a metal's oxo ions than for other species. On seven such reactions it was within 0.04 eV of canonical CCSD(T) for four, and off by 1.0, 2.2 and 2.3 powers of ten for the rest, the last being for HMnO₄'s pKa with no outer waters, which it puts at −2.0 against the canonical −4.3 (about 50% off)."}], "members": [{"member": "n = 1", "note": "[TiO(OH)₄]²⁻ + C₆H₆O₂ ⇌ [TiO(C₆H₄O₂)(OH)₂]²⁻ + 2 H₂O.", "ωB97M-V": 7.2, "PBE0-D3(BJ)": 10.0, "r²SCAN-D4": 8.7, "CCSD(T)": 9.2}, {"member": "n = 2", "note": "[TiO(C₆H₄O₂)(OH)₂]²⁻ + C₆H₆O₂ ⇌ [Ti(C₆H₄O₂)₂(OH)₂]²⁻ + H₂O.", "ωB97M-V": 10.8, "PBE0-D3(BJ)": 10.6, "r²SCAN-D4": 11.5}], "agreement": {"margin": 0.5, "all methods": {"on_each_member's_sign": {"agree": 2, "disagree": 0}, "on_each_pair's_order": {"agree": 1, "disagree": 0}}, "PBE0-D3(BJ) against ωB97M-V": {"on_each_member's_sign": {"agree": 2, "disagree": 0}, "on_each_pair's_order": {"agree": 1, "disagree": 0}, "mean_difference": 1.3, "mean_absolute_difference_as_percent_of_the_mean_size": 16.7, "mean_absolute_difference_in_changes_between_members_as_percent_of_their_mean_size": 83.3}, "r²SCAN-D4 against ωB97M-V": {"on_each_member's_sign": {"agree": 2, "disagree": 0}, "on_each_pair's_order": {"agree": 1, "disagree": 0}, "mean_difference": 1.1, "mean_absolute_difference_as_percent_of_the_mean_size": 12.2, "mean_absolute_difference_in_changes_between_members_as_percent_of_their_mean_size": 22.2}}}, {"quantity": "log₁₀ K of exchange, with no outer waters", "methods_and_checks": ["Single points in def2-TZVPD and SMD water, with any CCSD(T) in a local approximation (DLPNO) and near its basis limit, on B3LYP-D4's structures and vibrations of the lowest forms that a learned potential proposed, at 25 °C. Each species' form was chosen by ωB97M-V, allowing for outer waters, and so needn't be its lowest without them, or in another method. We found too few measured constants of this sort to check it. As a rough guide, this is the check of our binding constants. Against 553 binding constants that were measured, or follow from measured constants, ωB97M-V's values with no outer waters were 9.3 powers of ten off on average (185% of their mean size), with a mean error of +9.3.", {"for": ["n = 1"], "about": "The local approximation can err more for a metal's oxo ions than for other species. On seven such reactions it was within 0.04 eV of canonical CCSD(T) for four, and off by 1.0, 2.2 and 2.3 powers of ten for the rest, the last being for HMnO₄'s pKa with no outer waters, which it puts at −2.0 against the canonical −4.3 (about 50% off)."}], "members": [{"member": "n = 1", "note": "[TiO(OH)₄]²⁻ + C₆H₆O₂ ⇌ [TiO(C₆H₄O₂)(OH)₂]²⁻ + 2 H₂O.", "ωB97M-V": 12.1, "PBE0-D3(BJ)": 13.4, "r²SCAN-D4": 13.5, "LC-ωPBE-D3(BJ)": 12.9, "CCSD(T)": 14.0}, {"member": "n = 2", "note": "[TiO(C₆H₄O₂)(OH)₂]²⁻ + C₆H₆O₂ ⇌ [Ti(C₆H₄O₂)₂(OH)₂]²⁻ + H₂O.", "ωB97M-V": 9.2, "PBE0-D3(BJ)": 9.8, "r²SCAN-D4": 11.7, "LC-ωPBE-D3(BJ)": 8.3}], "agreement": {"margin": 0.5, "all methods": {"on_each_member's_sign": {"agree": 2, "disagree": 0}, "on_each_pair's_order": {"agree": 1, "disagree": 0}}, "PBE0-D3(BJ) against ωB97M-V": {"on_each_member's_sign": {"agree": 2, "disagree": 0}, "on_each_pair's_order": {"agree": 1, "disagree": 0}, "mean_difference": 0.95, "mean_absolute_difference_as_percent_of_the_mean_size": 8.9, "mean_absolute_difference_in_changes_between_members_as_percent_of_their_mean_size": 24.1}, "r²SCAN-D4 against ωB97M-V": {"on_each_member's_sign": {"agree": 2, "disagree": 0}, "on_each_pair's_order": {"agree": 1, "disagree": 0}, "mean_difference": 1.95, "mean_absolute_difference_as_percent_of_the_mean_size": 18.3, "mean_absolute_difference_in_changes_between_members_as_percent_of_their_mean_size": 37.9}, "LC-ωPBE-D3(BJ) against ωB97M-V": {"on_each_member's_sign": {"agree": 2, "disagree": 0}, "on_each_pair's_order": {"agree": 1, "disagree": 0}, "mean_difference": -0.05, "mean_absolute_difference_as_percent_of_the_mean_size": 8.0, "mean_absolute_difference_in_changes_between_members_as_percent_of_their_mean_size": 58.6}}}, {"quantity": "the product's shortest bond from the centre to that ligand, in Å", "methods_and_checks": ["B3LYP-D4 in C-PCM water, with no outer waters. Each species' form was chosen by ωB97M-V, allowing for outer waters, and so needn't be its lowest without them, or in another method."], "members": [{"member": "n = 1", "note": "In [TiO(C₆H₄O₂)(OH)₂]²⁻.", "B3LYP-D4": 2.038}, {"member": "n = 2", "note": "In [Ti(C₆H₄O₂)₂(OH)₂]²⁻.", "B3LYP-D4": 1.986}]}]}